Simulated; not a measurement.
{"formula": "CrOCl", "space_group": "Pmmn", "property": "the elastic constants, and the bulk, shear and Young's moduli", "method": {"name": "small strains, starting from the crystal as relaxed in LAK", "program": "VASP 6.6.1", "run_in": "LAK", "as_run": ["VASP strained the relaxed crystal, in LAK."], "by_quantity": ["bulk modulus: LAK, Hill's mean"], "in_general": "The cell is strained slightly along each independent direction, its atoms are relaxed, and the elastic constants are read from the stresses, in the ground state's own method and magnetic order. The moduli are Hill's means for a dense polycrystal at 0 K. They say how a perfect crystal gives at first, and nothing of when it yields or breaks. Our DFT code, VASP or ABINIT gives the forces and stresses, and our own scripts fit the constants to them. Outside our DFT code they also relax the atoms, and they correct VASP's stress for its cutoff."}, "notes": ["VASP strained the relaxed crystal, in LAK."], "caution": "Some of these results are doubtful; see the notes after them.", "values": {"bulk_modulus_in_GPa": 62, "shear_modulus_in_GPa": 41, "Young's_modulus_in_GPa": 100}, "structure": {"origin_choice": 2, "cell": {"a": 3.23, "b": 3.892, "c": 7.755}, "sites": [["Cr", "2a", 0.25, 0.25, 0.1103], ["O", "2b", 0.25, 0.75, 0.0527], ["Cl", "2b", 0.25, 0.75, 0.6703]], "relaxed_in": "LAK", "starting_structure": "a calculated one from the Materials Project"}, "notes_on_the_results": {"notes": ["Elastic constants in GPa (atoms relaxed under strains of about 1%, x along a and y in the plane of a and b): C₁₁ = 209, C₁₂ = 42.1, C₁₃ = 28.7, C₂₂ = 240, C₂₃ = 20.0, C₃₃ = 54.3, C₄₄ = 17.3, C₅₅ = 26.5, C₆₆ = 64.9.", "A polycrystal, by Hill's mean: bulk modulus 61.9 GPa, shear modulus 40.6 GPa, Young's modulus 99.9 GPa, Poisson's ratio 0.23. The crystal is so anisotropic that the mean is only a rough guide, since Reuss's and Voigt's bounds put the bulk modulus between 47.8 and 76.1 GPa and the shear modulus between 31.9 and 49.2 GPa."]}, "run_times": {"this_calculation": ["The learned potential PET-OMat, finite-difference Hessian to precondition DFT's relaxation, 7 runs (6 atoms): 8 to 9 s each on 4 vCPUs (AMD EPYC), summing to 62 s.", "VASP, LAK relaxation in a fixed cell for the elastic constants, 7 runs (6 atoms, 180 k-points, spin-polarised): from 77 s (1 step) to 6.4 min (5 steps) on 16 vCPUs, summing to 29 min.", "Together these used 7.7 vCPU-hours."]}}